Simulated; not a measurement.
{"formula": "K3NpO2F5", "space_group": "I4_1/a", "property": "Bader charges", "method": {"name": "r²SCAN+U (U = 1 eV on Np), with Bader's analysis of the density", "program": "our DFT code", "known_error": "In our tests on over 100 crystals, our DFT code's and VASP's mean charges of an element differed by 0.01 e in the median, and by about 0.3 e at most, in perchlorates, where our DFT code's match a calculation with all the electrons."}, "notes": ["A Bader charge is not an oxidation state: in a salt it's usually smaller, and in an alloy it also counts how the atoms share the space.", "Our own script averages the atoms' charges, and gives any maximum of the density on a bond between two like atoms of a non-metal or metalloid to those atoms.", "The values leave out spin–orbit coupling.", "The remaining notes are on the crystal's structure and ground state.", "The ground state's moments on neptunium are the spins alone, without the orbital moments that spin–orbit coupling brings. The real moments on neptunium, and their order, may be quite different, or they may vanish.", "With spin–orbit coupling a gap in r²SCAN+U is usually too narrow, so it needn't be nearer the real one than the gap without.", "r²SCAN+U can choose the wrong magnetic order, or give one to a crystal that really has none."], "caution": "The crystal's structure or ground state is in some doubt; see the notes after the results.", "values": {"mean_charges_e": {"K": 0.9, "Np": 3.04, "O": -0.92, "F": -0.78}, "mean_basin_volumes_Å3": {"K": 19.4, "Np": 13.6, "O": 18.2, "F": 15.6}}, "structure": {"origin_choice": 2, "cell": {"a": 9.099, "c": 18.012}, "sites": [["K", "4a", 0, 0.25, 0.125], ["K", "4b", 0, 0.25, 0.625], ["K", "16f", 0.2066, 0.0137, 0.4854], ["Np", "8e", 0, 0.25, 0.3512], ["O", "16f", 0.0445, 0.4419, 0.8993], ["F", "8e", 0, 0.25, 0.4794], ["F", "16f", 0.0195, 0.3962, 0.2519], ["F", "16f", 0.0549, 0.4799, 0.3933]], "relaxed_in": "r²SCAN+U (U = 1 eV on Np)", "starting_structure": "a measured one from the Crystallography Open Database"}, "ground_state": {"method": "r²SCAN+U", "program": "our DFT code", "energy_above_hull_meV_per_atom": 0, "magnetic_order": "ferromagnetic", "kind_of_order_is_decided_in_this_method": false}, "notes_on_the_results": {"notes": ["The remaining notes are on the crystal's structure and ground state.", "The magnetic order is undecided, since the lowest states are too close to rank with confidence.", "The ground state's band edges weren't searched for again with spin–orbit coupling, so its gap with that may be too wide."]}, "run_times": {"this_property": ["Our DFT code, r²SCAN+U single point with Bader charges (44 atoms, 4×4×4 k-mesh, spin-polarised): 94 s on 16 vCPUs (AMD EPYC)."]}}